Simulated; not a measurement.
{"formula": "Cs2SrSnCl6", "space_group": "Fm-3m", "property": "relaxed structure and formation energy", "method": {"name": "r²SCAN+rVV10", "program": "dft"}, "notes": ["A learned potential took the relaxation's first steps, and DFT finished it. No distortion of lower symmetry was looked for, except any that an order of spins or orbitals brings, so the crystal may be unstable against one.", "The values with spin–orbit coupling rest on a further run, with no atom moved. All the others leave it out.", "The hull is built from a list of measured and predicted phases of these elements, in the same method. Most of those were relaxed by a learned potential and then loosely by DFT, which in a few left the potential's cell as it was.", "The formation energy is relative to bcc Cs, fcc Sr (ferromagnetic in r²SCAN+rVV10, unlike the real metal; the moments lower that metal by about 8 meV per Sr atom), grey Sn and Cl₂ molecules.", "Our list of phases has no other structure of this formula, so none was compared.", "The gap of a halide in r²SCAN+rVV10 is typically 25 to 35% too narrow, by our tests.", "With spin–orbit coupling a gap in r²SCAN+rVV10 is usually too narrow, so it needn't be nearer the real one than the gap without."], "values": {"formation_energy_eV_per_atom": -2.169, "energy_above_hull_meV_per_atom": 49, "cohesive_energy_eV_per_atom": 3.65, "band_gap_eV": 3.84, "gap_is_direct": true, "least_direct_gap_eV": 3.84, "density_g_per_cm3": 3.25, "volume_Å3_per_atom": 34.95, "magnetic_order": "none", "formation_energy_with_spin_orbit_eV_per_atom": -2.166, "band_gap_with_spin_orbit_eV": 3.74, "least_direct_gap_with_spin_orbit_eV": 3.74, "dimensions_of_bonding": 3, "is_polar": false, "nearest_neighbours_Å": {"Sn–Cl": 2.78, "Sr–Cl": 2.81, "Cs–Cl": 3.95}, "neighbours": {"Cs": "12 Cl at 3.95 Å [CsCl₁₂ cuboctahedron]", "Sr": "6 Cl at 2.81 Å [SrCl₆ octahedron]", "Sn": "6 Cl at 2.78 Å [SnCl₆ octahedron]", "Cl": "1 Sn at 2.78 Å, 1 Sr at 2.81 Å and 4 Cs at 3.95 Å"}, "lowest_mixture_of_other_formulas": [{"formula": "CsSnCl3", "space_group": "P2_1/c", "share_of_atoms": 0.5, "formation_energy_eV_per_atom": -1.724, "structure_is_from": "the Materials Project"}, {"formula": "CsSr2Cl5", "space_group": "P2_1/c", "share_of_atoms": 0.4, "formation_energy_eV_per_atom": -2.806, "structure_is_by_analogy": true}, {"formula": "CsCl", "space_group": "Pm-3m", "share_of_atoms": 0.1, "formation_energy_eV_per_atom": -2.341, "structure_is_from": "the Materials Project"}], "energy_above_that_mixture_meV_per_atom": 49}, "structure": {"cell": {"a": 11.181}, "sites": [["Cs", "8c", 0.25, 0.25, 0.25], ["Sr", "4a", 0, 0, 0], ["Sn", "4b", 0.5, 0.5, 0.5], ["Cl", "24e", 0.2514, 0, 0]], "relaxed_in": "r²SCAN+rVV10", "before_relaxation": {"source": "a calculated one from the Alexandria database", "space_group": "Fm-3m", "cell": {"a": 11.387}, "sites": [["Cs", "8c", 0.25, 0.25, 0.25], ["Sr", "4a", 0, 0, 0], ["Sn", "4b", 0.5, 0.5, 0.5], ["Cl", "24e", 0.2514, 0, 0]]}}, "notes_on_the_results": {"notes": ["Through its 6 Cl, Sr shares corners with 6 Sn. Through its 6 Cl, Sn shares corners with 6 Sr. That count leaves out Cs.", "No moments survive from a start with parallel spins.", "The band gap is direct, at L."], "on_the_method": {"known_error": "On compounds with a large volume per atom in our tests, it missed measured formation enthalpies by 0.06 eV per atom and volumes by 1.7% on average. Its competing phases and elements may have used any of our builds. Put on one zero, their energies agreed within 0.13 meV per atom in nine of ten, but about one magnetic run in fifty ended in another state."}}, "run_times": {"relaxation_and_ground_state": ["The learned potential PET-MAD, first guess at the structure, which DFT may not use (10 atoms): 20 s on 4 vCPUs (AMD EPYC).", "r²SCAN+rVV10 single point, 2 runs (10 atoms): 9 s (16 k-points) and 19 s (3×3×3 k-mesh, spin-polarised) on 4 vCPUs (Intel Xeon).", "r²SCAN+rVV10 relaxation (10 atoms, 3×3×3 k-mesh, 5 steps): 12 s on 4 vCPUs (Intel Xeon).", "r²SCAN+rVV10 relaxation (10 atoms, 5×5×5 k-mesh, 2 steps): 5 s on 16 vCPUs (AMD EPYC).", "r²SCAN+rVV10 single point with band energies, 2 runs (10 atoms, 3×3×3 k-mesh): 7 s (bands at 3 k-points) and 17 s (bands at 21 k-points) on 4 vCPUs (Intel Xeon).", "r²SCAN+rVV10+SOC single point with band energies, 2 runs (10 atoms, 16 k-points): 5 s (with a search for the band edges over many further k-points) and 8 s (bands at 7 k-points) on 16 vCPUs (Intel Xeon).", "Together these used 10 vCPU-minutes."]}}